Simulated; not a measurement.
{"formula": "FeAsS", "space_group": "P2_1/c", "property": "point defect", "of": {"defect": "N on S's site"}, "method": {"name": "r²SCAN supercell at one k-point, searched from several starting structures in PBEsol, corrected for its size, and set against HSE06's band edges", "program": "VASP 6.6.1, with our DFT code for the band edges and the permittivity, and pydefect 0.10.1 for the correction", "known_error": "Twenty-four acceptors' levels were 0.26 eV from measured ones on average, and mostly too deep; formation energies were 0.5 eV off for Schottky and Frenkel pairs, nearly all in halides, and a like calculation of neutral oxygen vacancies was 0.8 eV off."}, "notes": ["Charges from +3 to −1 were calculated, in a supercell of 72 atoms whose images lie 10.7 Å apart. There, at one mean-value k-point, away from Γ, VASP relaxed 19 defect structures with PBEsol, and then, with r²SCAN, the best at each charge that the defect held. A relaxation stops, often at its first step in the second functional, once it is predicted to gain under 4 meV more in the first or 8 meV in the second, and that gain is counted. One that runs out of steps may have up to 50 meV left. The size correction (after Kumagai and Oba) uses a static permittivity of 29 to 33 by axis.", "N₂ is taken as no richer than at 1000 K and 1 bar, and all else is at 0 K."], "caution": "Some of these results are doubtful; see the notes after them.", "structure": {"cell": {"a": 5.697, "b": 5.643, "c": 5.714, "beta": 111.72}, "sites": [["Fe", "4e", 0.2126, 0.0087, 0.2038], ["As", "4e", 0.3527, 0.6304, 0.1288], ["S", "4e", 0.1523, 0.1304, 0.8225]], "relaxed_in": "r²SCAN", "starting_structure": "a measured one from the Crystallography Open Database"}, "values": {"host_band_gap_eV": 1.28, "stable_charges": [2, 1, 0, -1], "further_charges_may_be_stable": true, "transition_levels": [{"charges": "+2/+1", "above_valence_band_eV": 0.51, "below_conduction_band_eV": 0.78}, {"charges": "+1/0", "above_valence_band_eV": 0.55, "below_conduction_band_eV": 0.73}, {"charges": "0/-1", "above_valence_band_eV": 0.75, "below_conduction_band_eV": 0.53}], "formation_energy_with_fermi_level_at_valence_band_top_eV": {"+2": 1.85, "+1": 2.35, "0": 2.9, "-1": 3.66}, "formation_energy_with_fermi_level_in_mid_gap_eV": 2.9, "growth_for_these_energies": {"favours_the_defect": "most", "chemical_potentials_from_elements_at_0_K_eV": {"N": -1.03, "S": -0.7}, "in_equilibrium_with": ["elemental As", "N₂ gas at 1000 K and 1 bar", "solid FeS from the Materials Project", "solid FeAs₂ from the Materials Project"]}, "unpaired_electrons": {"+2": 3, "+1": 2, "0": 1, "-1": 0}, "capture_of_a_carrier": {"charge_before": -1, "captures": "hole", "zero_phonon_line_eV": 0.75, "relaxation_energy_eV": 0.17, "mean_phonon_energy_meV": 38, "huang_rhys_factor": 4.4, "classical_barrier_to_nonradiative_capture_eV": 0.51, "emission_peak_if_radiative_eV": 0.58, "emission_width_at_300_K_eV": 0.24}}, "ground_state": {"method": "r²SCAN", "program": "our DFT code", "energy_above_hull_meV_per_atom": 5, "magnetic_order": "none"}, "notes_on_the_results": {"notes": ["Aligned by the mean electrostatic potential, HSE06's valence-band top lies 0.34 eV below r²SCAN's, and its conduction-band bottom 0.14 eV above r²SCAN's, whose gap is 0.81 eV with the supercell's settings. Unless it is said below, a deep level stays put while those edges move, so its depth changes by that edge's shift.", "At a charge of −1, it has 3 Fe at 2.02 to 2.20 Å and 1 As at 2.03 Å, where S had 3 Fe at 2.17 to 2.21 Å and 1 As at 2.37 Å. At a charge of 0, with one unpaired electron and 51% of the atoms' spin on one Fe, it has 3 Fe at 1.99 to 2.20 Å and 1 As at 2.03 Å, where S had 3 Fe at 2.17 to 2.21 Å and 1 As at 2.37 Å. At a charge of +1, with two unpaired electrons and 52% of the atoms' spin on two Fe, it has 3 Fe at 1.98 to 2.20 Å and 1 As at 2.03 Å, where S had 3 Fe at 2.17 to 2.21 Å and 1 As at 2.37 Å. At a charge of +2, with three unpaired electrons and 64% of the atoms' spin on three Fe, it has 3 Fe at 1.96 to 2.22 Å and 1 As at 2.02 Å, where S had 3 Fe at 2.17 to 2.21 Å and 1 As at 2.37 Å. At a charge of +3, with four unpaired electrons and 68% of the atoms' spin on six Fe, it has 3 Fe at 1.96 to 2.16 Å and 1 As at 2.00 Å, where S had 3 Fe at 2.17 to 2.21 Å and 1 As at 2.37 Å.", "These energies put the crystal 5 meV per atom above its competing phases of other formulas, which is within the functional's error, so it is taken as level with them, which narrows the chemical potentials' range or fixes them.", "At a charge of −1 the defect can capture a hole from the valence-band top, which frees 0.75 eV. The atoms then move, by 1.1 amu^½ Å in mass-weighted distance, and give 0.17 eV to phonons, so the emission peaks at 0.58 eV. Of that relaxation, 0.02 eV is the correction for the cell's size, mostly for the ions' polarisation beyond it. The motion and its forces are only those within the cell. By the forces that set off that motion, the phonons' mean energy is 38 meV, and so the Huang–Rhys factor is 4.4. That makes the band 0.19 eV wide at half its height in the cold, and 0.24 eV at 300 K. The two states' parabolas cross 0.51 eV up, which is the classical barrier to capture without light. Any error in HSE06's gap passes into these energies. Stiff modes rule the phonons' mean energy, so the Huang–Rhys factor is a lower bound. In our tests in GaN, this method's emission peaks were 0.15 to 0.9 eV too low.", "At a charge of +3 the last hole lies on the host, is repelled by the defect, and is bound by less than the valence-band top moves from r²SCAN to HSE06, so that charge isn't counted. Whether a charge more positive than +2 is stable isn't known, since that turns on an energy that this method can't give.", "These numbers aren't settled, and are only for information. With the Fermi level at the valence-band top, the formation energy came out at 1.55 eV at a charge of +3. Counted from the valence-band top, the runs put the level (+3/+2) at 0.30 eV.", "The charges +1 and 0 are stable by 0.10 eV at most, which is within this method's error, so they may not all be stable. Each charge's spin was chosen at a k-point that splits degenerate levels, and in PBEsol unless another came close there, so a higher one may be the true one. Only the nearest neighbours are listed, so longer bonds may be left out. HSE06 may make the gap of a non-magnetic compound of Fe far too wide, as it does pyrite's by over 1 eV, so levels may lie nearer one edge or both than is given. The edges' error also passes into the formation energies of charged states, and of those with a shallow or localised carrier.", "The remaining notes are on the crystal's structure and ground state.", "At its size, the gap in r²SCAN is typically 20 to 40% too narrow, by our tests, and can be under half the real one."]}, "run_times": {"this_property": ["Our DFT code, r²SCAN single point (12 atoms, 48 k-points): 8 s on 4 vCPUs (AMD EPYC).", "Our DFT code, HSE06 single point with band energies (12 atoms, 96 k-points, bands at 7 k-points): 3.3 min on 16 vCPUs (AMD EPYC).", "Our DFT code, HSE06 single point (12 atoms, 96 k-points): 1.8 min on 16 vCPUs (AMD EPYC).", "Our DFT code, r²SCAN single point with band energies (12 atoms, 5×5×5 k-mesh, bands at 4 k-points): 16 s on 4 vCPUs (AMD EPYC).", "Our DFT code, r²SCAN DFPT Γ-point phonons, permittivity and Born charges with their ground state (12 atoms, 150 k-points, further k-points of its own for the field's response): 57 s on 16 vCPUs (AMD EPYC).", "pydefect, finite-size charge corrections, 22 runs: 2 to 3 s each on 4 vCPUs (AMD EPYC), summing to 51 s.", "Its runs, timed or not, include those on the perfect crystal, and any on an element, but not those behind its hull of competing phases."]}}